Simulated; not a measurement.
{"formula": "HfTi5Pd6", "space_group": "Cmmm", "property": "a calculation that gave no result", "of": {"calculation": "magnetocrystalline anisotropy", "settings": {"functional": "r2SCAN", "self-consistent": false}}, "method": {"name": "magnetocrystalline anisotropy, for the crystal as relaxed in r²SCAN", "program": "dft"}, "notes": ["The remaining notes are on the crystal's structure and ground state.", "r²SCAN can give a metal moments that are too large, or that the real one lacks, and can choose the wrong order."], "caution": "The crystal's structure or ground state is in some doubt; see the notes after the results.", "structure": {"cell": {"a": 4.055, "b": 12.133, "c": 7.734}, "sites": [["Hf", "2a", 0, 0, 0], ["Ti", "2d", 0, 0, 0.5], ["Ti", "4i", 0, 0.3239, 0], ["Ti", "4j", 0, 0.3344, 0.5], ["Pd", "4l", 0, 0.5, 0.2509], ["Pd", "8n", 0, 0.1671, 0.2554]], "relaxed_in": "r²SCAN", "starting_structure": "a calculated one from the Alexandria database"}, "ground_state": {"method": "r²SCAN", "program": "dft", "energy_above_hull_meV_per_atom": 62, "magnetic_order": "ferrimagnetic", "kind_of_order_is_decided_in_this_method": false}, "notes_on_the_results": {"notes": ["The anisotropy is not settled, since the spins' response to spin–orbit coupling could not be solved.", "The remaining notes are on the crystal's structure and ground state.", "The magnetic order is undecided, since the lowest states are too close to rank with confidence."]}, "run_times": {"this_calculation": ["r²SCAN single point with force-theorem magnetic anisotropy, stopped by an error (12 atoms, 270 k-points, spin-polarised): 67 s on 16 vCPUs (Intel Xeon)."]}}